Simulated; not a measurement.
{"formula": "Cu3MgScSe4", "space_group": "P-43m", "property": "piezoelectric response", "method": {"name": "r²SCAN, from the Berry phases and stresses of strained cells, the Born charges and the vibrations at Γ, at 0 K", "program": "dft", "known_error": "In our tests of r²SCAN on three crystals like wurtzite, d₃₃ was 2 to 20% from the measured one, and a soft crystal's coefficients, or those whose electrons' and atoms' parts largely cancel, can be much further off."}, "notes": ["The coefficients are the independent ones of one domain, in Voigt's notation, with x along a and y in the plane of a and b. e is for a held strain, and d for a free crystal. Both change sign in the inverted crystal.", "The remaining notes are on the crystal's structure and ground state.", "r²SCAN puts Cu's and Ag's filled d levels too high, so such a compound's gap is typically 0.6 to 1.1 eV too narrow, and can close."], "caution": "Some of these results are doubtful; see the notes after them.", "values": {"largest_longitudinal_e_C_per_m2": 0.11, "largest_longitudinal_d_pC_per_N": 2.3, "largest_shear_d_pC_per_N": 4.0, "size_of_hydrostatic_d_pC_per_N": 0.0, "largest_longitudinal_g_mV_m_per_N": 27.9, "largest_thickness_coupling_k2_percent": 0.2, "largest_shear_thickness_coupling_k2_percent": 0.5, "largest_clamped_film_e31f_C_per_m2": 0.12, "largest_harvesting_figure_GPa": 0.17, "e_C_per_m2": {"e14": 0.1}, "d_pC_per_N": {"d14": 4.0}, "elastic_constants_GPa": {"C11": 92.9, "C12": 48.5, "C44": 24.5}}, "structure": {"cell": {"a": 5.816}, "sites": [["Cu", "3c", 0, 0.5, 0.5], ["Mg", "1a", 0, 0, 0], ["Sc", "1b", 0.5, 0.5, 0.5], ["Se", "4e", 0.252, 0.252, 0.252]], "relaxed_in": "r²SCAN", "starting_structure": "a calculated one from the Alexandria database"}, "ground_state": {"method": "r²SCAN", "program": "dft", "energy_above_hull_meV_per_atom": 96, "magnetic_order": "none"}, "notes_on_the_results": {"notes": ["The longitudinal e is largest in size along [111], at +0.11 C/m². Of that, −0.30 comes from the electrons with the atoms held, and +0.41 from the atoms' shifts, to which the vibration at 269 cm⁻¹ (76% Mg and 16% Sc, by kinetic energy) gives +0.27.", "A plate's most nearly longitudinal thickness vibration has a coupling k² of up to 0.2%, with the plate's normal along [111]. Along it, the static permittivity with the cell held is 9.3, and the stiffness against stretching is 96 GPa. A shear thickness vibration's k² is up to 0.5%, with the normal along [110]. Its motion is along (x, y, z) = (0.00, 0.00, 1.00), with an e of 0.10 C/m² in size and a stiffness at zero field of 24.5 GPa. The static permittivity along that normal is 9.3.", "In a film that its substrate holds in the plane, the transverse coefficient e₃₁,f, which is the charge on its faces for a stretch in the plane, is up to 0.12 C/m² in size, with the film's normal along (x, y, z) = (0.49, 0.49, 0.73). With that normal, e₃₁,f is −0.12 C/m² for a stretch along (x, y, z) = (0.71, −0.71, 0.00), against −0.08 for one across that. Of the −0.12, +0.31 comes from the electrons with the atoms held, and −0.43 from the atoms' shifts, to which the vibration at 269 cm⁻¹ (76% Mg and 16% Sc, by kinetic energy) gives −0.28. The harvesting figure e₃₁,f²/ε is up to 0.17 GPa, with the normal along (x, y, z) = (0.49, 0.49, 0.73), where the film's relative permittivity is 9.3.", "In size, the largest longitudinal d is 2.3 pC/N, along [111]. The largest voltage coefficient g of a plate with electrodes on its faces, which is d over the free crystal's permittivity, both along its normal, is 27.9 mV m/N, along [111]. The largest shear coefficient of any cut is 4.0 pC/N in size, with the field along [001], and the shear in the plane normal to the field. The crystal isn't polar, so an equal pressure on all sides gives no polarisation.", "The electrons' and the atoms' parts largely cancel, so e and the figures that follow from it are rough."]}, "run_times": {"this_property": ["r²SCAN DFPT Γ-point phonons, permittivity and Born charges with their ground state (9 atoms, 5×5×5 k-mesh, further k-points of its own for the field's response): 53 s on 16 vCPUs (Intel Xeon).", "r²SCAN single point with Berry-phase polarisation, 3 runs (9 atoms, 6×6×6 k-mesh): 23 to 48 s each on 4 vCPUs (Intel Xeon), summing to 2.0 min.", "Together these used 22 vCPU-minutes."]}}